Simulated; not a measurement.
{"formula": "PbS2", "space_group": "I4/mcm", "property": "Seebeck coefficient against doping and temperature", "of": {"carriers": "holes"}, "method": {"name": "Boltzmann equation at a constant relaxation time, on HSE06's bands with spin–orbit coupling, as our own script fitted them to its levels and r²SCAN's", "program": "The DFT code and BoltzTraP2 26.3.1", "known_error": "In our tests on five undoped semimetals at 300 K, it had the wrong sign in two, and missed the measured coefficients by 8 to 79 μV/K, while it gave another, Fe₂VAl, a false gap of about 1 eV. In later tests with the DFT code on ScAs and WSi₂, whose bands overlap by over 1 eV, it had the right signs, and missed their small coefficients by up to 7 μV/K. In our tests on 16 doped crystals with gaps under 1 eV in r²SCAN, it missed 66 measured coefficients by 20 μV/K in the median, and nine in ten by under 70."}, "notes": ["BoltzTraP2 interpolated the bands from 196 k-points that symmetry leaves distinct, and misses further points near the edges by about 1 meV.", "Each mass is that of one parabolic band with as many holes and the same conductivity or Seebeck coefficient. Those are of the holes alone, and count the undoped crystal's own among them.", "The values without an axis are for grains of all orientations side by side.", "While one sign of carrier conducts, the coefficient depends on how the relaxation time changes with energy, and not on its length. The second set of values has scattering in proportion to the density of states, which in doped crystals missed measurements by more, nearly always falling short, and sometimes had the wrong sign.", "Doping only moves the Fermi level in the static crystal's bands, which is crude at 10²¹ per cm³. Phonon drag and polarons are left out, and whether the crystal can be so doped or so heated isn't calculated.", "The remaining notes are on the crystal's structure and ground state.", "Without spin–orbit coupling, the gap in r²SCAN of a compound of Pb, Bi or Po can be far wider than the real one, as it is in PbTe and Bi₂Te₃.", "With spin–orbit coupling a gap in r²SCAN is usually too narrow, so it needn't be nearer the real one than the gap without."], "caution": "Some of these results are doubtful; see the notes after them.", "values": {"net_doping_per_cm3": [1e+18, 1e+19, 1e+20, 1e+21], "seebeck_coefficient_microvolt_per_K": {"300 K": [268, 105, 26, null], "600 K": [110, 171, 56, null], "900 K": [-5, 150, 100, null]}, "seebeck_coefficient_with_scattering_by_density_of_states_microvolt_per_K": {"300 K": [220, 69, 5, null], "600 K": [216, 125, 9, null], "900 K": [147, 143, 21, null]}, "seebeck_coefficient_by_axis_microvolt_per_K": {"a": {"300 K": [268, 104, 28, null], "600 K": [78, 169, 64, null], "900 K": [-34, 141, 118, null]}, "c": {"300 K": [270, 106, 23, null], "600 K": [155, 173, 45, null], "900 K": [41, 162, 74, null]}}, "conductivity_over_relaxation_time_1e18_per_ohm_m_s": {"300 K": [0.16, 1.5, 12, null], "600 K": [0.32, 1.5, 11, null], "900 K": [1.1, 1.7, 10, null]}, "conductivity_over_relaxation_time_by_axis_1e18_per_ohm_m_s": {"a": {"300 K": [0.14, 1.3, 9.6, null], "600 K": [0.28, 1.2, 9.4, null], "900 K": [0.99, 1.4, 9.0, null]}, "c": {"300 K": [0.21, 2.0, 16, null], "600 K": [0.39, 1.9, 15, null], "900 K": [1.3, 2.2, 13, null]}}, "undoped_seebeck_coefficient_microvolt_per_K": {"300 K": -30, "600 K": -36, "900 K": -36}, "undoped_seebeck_coefficient_with_scattering_by_density_of_states_microvolt_per_K": {"300 K": 320, "600 K": 186, "900 K": 139}, "undoped_seebeck_coefficient_by_axis_microvolt_per_K": {"a": {"300 K": -87, "600 K": -76, "900 K": -67}, "c": {"300 K": 63, "600 K": 27, "900 K": 12}}, "undoped_conductivity_over_relaxation_time_1e18_per_ohm_m_s": {"300 K": 0.0093, "600 K": 0.28, "900 K": 1.1}, "undoped_conductivity_over_relaxation_time_by_axis_1e18_per_ohm_m_s": {"a": {"300 K": 0.0086, "600 K": 0.26, "900 K": 0.99}, "c": {"300 K": 0.011, "600 K": 0.33, "900 K": 1.3}}, "undoped_carriers_of_each_sign_per_cm3": {"300 K": 3e+16, "600 K": 9.9e+17, "900 K": 4.2e+18}, "fermi_level_below_the_valence_band_top_eV": {"300 K": [-0.01, 0.09, 0.38, null], "600 K": [-0.06, 0.06, 0.36, null], "900 K": [-0.05, 0.03, 0.33, null]}, "conductivity_mass_in_electron_masses": {"300 K": [0.18, 0.19, 0.24, null], "600 K": [0.19, 0.19, 0.25, null], "900 K": [0.21, 0.21, 0.27, null]}, "seebeck_mass_in_electron_masses": {"300 K": [0.17, 0.18, 0.18, null], "600 K": [0.18, 0.18, 0.2, null], "900 K": [0.19, 0.19, 0.26, null]}, "highest_power_factor_over_relaxation_time_1e10_W_per_m_K2_s": {"300 K": 1.7, "600 K": 5.9, "900 K": 23}, "doping_at_that_power_factor_per_cm3": {"300 K": 7e+18, "600 K": 2e+20, "900 K": 3e+20}, "seebeck_coefficient_at_that_power_factor_microvolt_per_K": {"300 K": 130, "600 K": 58, "900 K": 106}, "with_a_coefficient_of_at_least_100_microvolt_per_K": {"highest_power_factor_over_relaxation_time_1e10_W_per_m_K2_s": {"600 K": 4.6}, "doping_at_that_power_factor_per_cm3": {"600 K": 2e+19}, "seebeck_coefficient_at_that_power_factor_microvolt_per_K": {"600 K": 128}}, "gap_of_these_bands_eV": 0.25}, "structure": {"cell": {"a": 6.153, "c": 7.552}, "sites": [["Pb", "4a", 0, 0, 0.25], ["S", "8h", 0.1194, 0.6194, 0]], "relaxed_in": "r²SCAN", "starting_structure": "a calculated one from the Materials Project"}, "ground_state": {"method": "r²SCAN", "program": "dft", "energy_above_hull_meV_per_atom": 45, "magnetic_order": "none"}, "notes_on_the_results": {"notes": ["The bands are r²SCAN's, corrected by a fit to HSE06's own levels at 46 k-points. Near the edges the fit misses a point that is left out of it by about 2 meV, on average.", "The bands have a gap of 0.25 eV, against a gap of 0.04 eV in r²SCAN with spin–orbit coupling.", "Within 0.3 eV of their top, the valence bands have maxima at the zone-boundary point k = (0, 0, 1) (one valley). Here k is in the reciprocal axes of the conventional cell. Valleys with a barrier of under 15 meV between them count as one.", "The undoped crystal's own electrons and holes change the coefficient by 10 μV/K or more up to 10¹⁸ per cm³ at 600 K and up to 10¹⁹ at 900 K, and the second set's often at heavier doping and lower temperature too. Those values, of which some even have their sign reversed, hang on the gap, and on giving electrons and holes the same relaxation time.", "The undoped values hang on the gap, and the coefficient above all on the assumption that electrons and holes have the same relaxation time. At 300, 600 and 900 K the two sets disagree even in its sign, so the bands alone don't settle it. At 300 K they hold only for a perfect crystal, since a real one's defects can outnumber so few carriers.", "A null Seebeck coefficient at one doping is where the Fermi level would lie over 0.5 eV beyond the gap, which wasn't calculated.", "The highest power factor is sought among the dopings of 10¹⁷ to 10²¹ per cm³ that give the coefficient the carriers' own sign, and leave the Fermi level within 0.5 eV of the gap. At 600 and 900 K it is still rising at one of those limits. At 600 K its coefficient is under 100 μV/K in size, so the carriers' own conduction of heat would leave a poor thermoelectric."]}, "run_times": {"this_property": ["r²SCAN+SOC single point with band energies, 3 runs (6 atoms, 5×5×5 k-mesh): from 6 s (bands at 40 k-points) to 14 s (bands at 148 k-points) on 16 vCPUs (AMD EPYC), summing to 30 s.", "r²SCAN+SOC single point with band energies, 2 runs (6 atoms, 5×5×5 k-mesh): 10 s (bands at 12 k-points) and 13 s (bands at 27 k-points) on 4 vCPUs (AMD EPYC).", "Gaussian-process model of a hybrid's correction to the bands, 3 runs: 1 s each on 4 vCPUs (AMD EPYC), summing to 3 s.", "HSE06+SOC single point with band energies, 2 runs (6 atoms, 75 k-points, light settings): 51 s (bands at 19 k-points) and 57 s (bands at 15 k-points) on 16 vCPUs (AMD EPYC).", "BoltzTraP2, band interpolation and Boltzmann transport (6 atoms, 4 bands, 196 irreducible k-points): 11 s on 4 vCPUs (AMD EPYC).", "BoltzTraP2, band interpolation and search for valleys (6 atoms, 4 bands, 196 irreducible k-points): 8 s on 4 vCPUs (AMD EPYC).", "Together these used 40 vCPU-minutes."]}}